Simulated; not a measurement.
{"formula": "BaRu4Si4", "space_group": "P4_2/n", "property": "orbital make-up of the electronic states", "method": {"name": "r²SCAN, with Löwdin's projections of the states", "program": "our DFT code", "known_error": "In our tests on 61 crystals, our DFT code and VASP agreed within 0.05 eV on a centre and 1 point on a share nine times in ten, but another choice of orbitals often changes a share by 10 to 60% of itself, and typically moves a centre by 0.1 eV, or by 0.3 for an early metal's d and 0.7 for a metal's p."}, "notes": ["Our DFT code projects the states on free atoms' orbitals, made orthogonal by Löwdin's method, and our own script averages over energy, so counts and shares are approximate.", "A shell's centre is the mean energy of the middle 80% of its filled states, over all its element's atoms, and its marks are the means around their 10% and 90% points. Its count includes its share of the bonds, so a formally empty shell has one too.", "Energies are from the Fermi level, and states are counted down to −12 eV, or −17 for Ba 5p and Si 3p. A shell may have gaps between its marks, so its centre is a mean and needn't be a level. Weight in a distant band can pull a mark far out, and the centre too.", "Densities of states are of both spins, and are converged to about 5%, except beside narrow peaks and in dips. Those at the Fermi level are averaged over about 0.1 eV, so beside a steep edge they take in its tail.", "The rest of the states lies in shells that aren't named, such as most elements' outer s, or in no orbital, as between the atoms. Most metals' empty p shells aren't projected on, so their neighbours' counts and shares take in part of that weight.", "The empty d shell of Ba is projected on for the shares, and not for the counts.", "The d shell of Ba is wide enough to take in part of the neighbours' states, so its weight at the Fermi level can be too high.", "These states are calculated without spin–orbit coupling, which would split Ba 5p."], "structure": {"origin_choice": 2, "cell": {"a": 8.193, "c": 4.578}, "sites": [["Ba", "2a", 0.25, 0.25, 0.25], ["Ru", "8g", 0.1179, 0.6254, 0.1643], ["Si", "8g", 0.0535, 0.9002, 0.1695]], "relaxed_in": "r²SCAN", "starting_structure": "a calculated one from the Alexandria database"}, "values": {"filled_shells": {"Ba 5p": {"electrons_per_atom": 5.9, "centre_eV": -13.46, "lower_mark_eV": -13.6, "upper_mark_eV": -11.2}, "Ru 4d": {"electrons_per_atom": 7.6, "centre_eV": -2.87, "lower_mark_eV": -5.5, "upper_mark_eV": -0.9}, "Si 3p": {"electrons_per_atom": 2.7, "centre_eV": -4.15, "lower_mark_eV": -7.4, "upper_mark_eV": -1.9}}, "states_at_the_fermi_level_per_eV_per_atom": 0.47, "mean_states_per_eV_per_atom_in_ranges_from_the_fermi_level": {"−1.5 to 0 eV": 0.59, "−0.3 to 0 eV": 0.52, "0 to 0.3 eV": 0.38, "0 to 1.5 eV": 0.5}, "shares_at_the_fermi_level_percent": {"Ru 4d": 76, "Si 3p": 12, "Ba 5d": 5, "the rest": 7}, "states_at_the_fermi_level_per_eV_per_atom_of_its_element": {"Ba 5d": 0.22, "Ru 4d": 0.8, "Si 3p": 0.13}}, "ground_state": {"method": "r²SCAN", "program": "our DFT code", "energy_above_hull_meV_per_atom": 96, "magnetic_order": "none"}, "notes_on_the_results": {"notes": ["Within 1.5 eV of the Fermi level the density of states, per eV and atom and averaged over about 0.1 eV, is highest (0.90) at −1.00 eV. Within 1.5 eV of the Fermi level it is lowest (0.16) at −0.55 eV."]}, "run_times": {"this_property": ["Our DFT code, r²SCAN single point with density of states, 2 runs (18 atoms, 200 k-points, 896-point k-mesh for the density of states): 58 to 91 s each on 16 vCPUs (Intel Xeon).", "Of these, the runs added for the analysis of the shells (methods run: r²SCAN) used 24 vCPU-minutes.", "Of these, the runs added for the analysis of the Fermi level (methods run: r²SCAN) used 15 vCPU-minutes.", "A calculation may also rest on runs that weren't added for it."]}}